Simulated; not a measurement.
{"formula": "Mg3Si9B36C", "space_group": "R3m", "property": "Seebeck coefficient against doping and temperature", "of": {"carriers": "electrons"}, "method": {"name": "Boltzmann equation at a constant relaxation time, on HSE06's bands with spin–orbit coupling, as our own script fitted them to its levels and r²SCAN's", "program": "The DFT code and BoltzTraP2 26.3.1", "known_error": "In our only tests with gaps over 1 eV in r²SCAN, on three oxides and TiCoSb, whose gaps reach 2.2 eV, it fell short of all 14 measured coefficients, typically by a third."}, "notes": ["BoltzTraP2 interpolated the bands from 121 k-points that symmetry leaves distinct, and misses further points near the edges by about 4 meV.", "Each mass is that of one parabolic band with as many electrons and the same conductivity or Seebeck coefficient.", "The values without an axis are for grains of all orientations side by side.", "While one sign of carrier conducts, the coefficient depends on how the relaxation time changes with energy, and not on its length. The second set of values has scattering in proportion to the density of states, which in doped crystals missed measurements by more, nearly always falling short, and sometimes had the wrong sign.", "The highest power factor is sought among the dopings of 10¹⁷ to 10²¹ per cm³ that give the coefficient the carriers' own sign, and leave the Fermi level within 0.5 eV of the gap.", "Doping only moves the Fermi level in the static crystal's bands, which is crude at 10²¹ per cm³. Phonon drag and polarons are left out, and whether the crystal can be so doped or so heated isn't calculated.", "The remaining notes are on the crystal's structure and ground state.", "The gap in r²SCAN is typically 20 to 30% too narrow, by our tests."], "caution": "Some of these results are doubtful; see the notes after them.", "structure": {"cell": {"a": 10.084, "c": 16.382}, "sites": [["Mg", "9b", 0.1653, 0.8347, 0], ["Si", "3a", 0, 0, 0.1011], ["Si", "3a", 0, 0, 0.2445], ["Si", "3a", 0, 0, 0.6257], ["Si", "9b", 0.132, 0.868, 0.2769], ["Si", "9b", 0.2027, 0.7973, 0.7303], ["B", "9b", 0.0969, 0.9031, 0.5676], ["B", "9b", 0.1482, 0.8518, 0.4004], ["B", "9b", 0.1901, 0.8099, 0.6062], ["B", "9b", 0.2474, 0.7526, 0.4404], ["B", "18c", 0.0034, 0.1765, 0.8694], ["B", "18c", 0.0084, 0.3035, 0.5539], ["B", "18c", 0.0438, 0.3714, 0.4519], ["B", "18c", 0.1557, 0.4876, 0.1384], ["C", "3a", 0, 0, 0.7371]], "relaxed_in": "r²SCAN", "starting_structure": "a calculated one from the Materials Project"}, "values": {"net_doping_per_cm3": [1e+18, 1e+19, 1e+20, 1e+21], "seebeck_coefficient_microvolt_per_K": {"300 K": [-483, -288, -116, -29], "600 K": [-578, -380, -194, -63], "900 K": [-637, -439, -248, -95]}, "seebeck_coefficient_with_scattering_by_density_of_states_microvolt_per_K": {"300 K": [-427, -235, -73, -18], "600 K": [-514, -317, -131, -29], "900 K": [-569, -371, -180, -52]}, "seebeck_coefficient_by_axis_microvolt_per_K": {"a": {"300 K": [-482, -287, -116, -30], "600 K": [-576, -378, -192, -64], "900 K": [-635, -438, -246, -96]}, "c": {"300 K": [-484, -289, -118, -28], "600 K": [-580, -383, -197, -62], "900 K": [-639, -441, -250, -94]}}, "conductivity_over_relaxation_time_1e18_per_ohm_m_s": {"300 K": [0.066, 0.66, 6.2, 35], "600 K": [0.057, 0.57, 5.4, 33], "900 K": [0.048, 0.48, 4.6, 32]}, "conductivity_over_relaxation_time_by_axis_1e18_per_ohm_m_s": {"a": {"300 K": [0.059, 0.59, 5.6, 30], "600 K": [0.051, 0.51, 4.8, 29], "900 K": [0.042, 0.42, 4.0, 28]}, "c": {"300 K": [0.08, 0.79, 7.5, 46], "600 K": [0.07, 0.7, 6.6, 43], "900 K": [0.06, 0.59, 5.7, 40]}}, "undoped_seebeck_coefficient_microvolt_per_K": {"900 K": -468}, "undoped_seebeck_coefficient_with_scattering_by_density_of_states_microvolt_per_K": {"900 K": -793}, "undoped_seebeck_coefficient_by_axis_microvolt_per_K": {"a": {"900 K": -478}, "c": {"900 K": -456}}, "undoped_conductivity_over_relaxation_time_1e18_per_ohm_m_s": {"900 K": 0.00051}, "undoped_conductivity_over_relaxation_time_by_axis_1e18_per_ohm_m_s": {"a": {"900 K": 0.00044}, "c": {"900 K": 0.00064}}, "undoped_carriers_of_each_sign_per_cm3": {"900 K": 7800000000000000.0}, "fermi_level_above_the_conduction_band_bottom_eV": {"300 K": [-0.08, -0.02, 0.07, 0.28], "600 K": [-0.22, -0.1, 0.04, 0.27], "900 K": [-0.39, -0.21, -0.02, 0.25]}, "conductivity_mass_in_electron_masses": {"300 K": [0.43, 0.43, 0.45, 0.81], "600 K": [0.49, 0.49, 0.52, 0.84], "900 K": [0.59, 0.59, 0.62, 0.88]}, "seebeck_mass_in_electron_masses": {"300 K": [0.92, 0.92, 0.93, 0.98], "600 K": [0.96, 0.96, 0.98, 1.1], "900 K": [1.0, 1.0, 1.0, 1.1]}, "highest_power_factor_over_relaxation_time_1e10_W_per_m_K2_s": {"300 K": 8.6, "600 K": 21, "900 K": 34}, "doping_at_that_power_factor_per_cm3": {"300 K": 7e+19, "600 K": 2e+20, "900 K": 3e+20}, "seebeck_coefficient_at_that_power_factor_microvolt_per_K": {"300 K": -138, "600 K": -151, "900 K": -157}, "gap_of_these_bands_eV": 1.64}, "ground_state": {"method": "r²SCAN", "program": "dft", "energy_above_hull_meV_per_atom": 0, "magnetic_order": "none"}, "notes_on_the_results": {"notes": ["The bands are r²SCAN's, corrected by a fit to HSE06's own levels at 33 k-points. Near the edges the fit misses a point that is left out of it by about 3 meV, on average.", "The bands have a gap of 1.64 eV, against a gap of 1.22 eV in r²SCAN with spin–orbit coupling.", "Within 0.3 eV of their bottom, the conduction bands have minima at the zone-boundary point k = (0.5, 0, 0.5) (3 valleys) and at Γ (one valley, 0.18 eV higher). Here k is in the reciprocal axes of the conventional cell. Valleys with a barrier of under 15 meV between them count as one.", "The undoped values hang on the gap, and the coefficient above all on the assumption that electrons and holes have the same relaxation time. At 900 K they hold only for a perfect crystal, since a real one's defects can outnumber so few carriers. At 900 K the coefficient can be tens of μV/K off, since the sums count no state over 18 kT from the Fermi level. At 300 and 600 K the gap is too wide for the sums to give them."]}, "run_times": {"this_property": ["r²SCAN+SOC single point with band energies, 5 runs (49 atoms, 3×3×3 k-mesh): from 15 s (bands at 3 k-points) to 2.8 min (bands at 87 k-points) on 16 vCPUs, summing to 4.7 min.", "Gaussian-process model of a hybrid's correction to the bands, 3 runs: 1 to 3 s each on 4 vCPUs (AMD EPYC), summing to 6 s.", "HSE06+SOC single point with band energies, 3 runs (49 atoms, 9 k-points, light settings): from 5.4 min (bands at 9 k-points) to 8.6 min (bands at 12 k-points) on 32 vCPUs (Intel Xeon), summing to 22 min.", "BoltzTraP2, band interpolation and Boltzmann transport (49 atoms, 24 bands, 121 irreducible k-points): 6 s on 4 vCPUs (AMD EPYC).", "BoltzTraP2, band interpolation and search for valleys (49 atoms, 24 bands, 121 irreducible k-points): 3 s on 4 vCPUs (AMD EPYC).", "Together these used 13 vCPU-hours."]}}